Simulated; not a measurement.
{"formula": "Sr3RhZn2", "space_group": "Pnma", "property": "relaxed structure and formation energy", "method": {"name": "r²SCAN", "program": "dft", "known_error": "On alloys and other crystals with few anions or none in our tests, it missed measured formation enthalpies by 0.05 eV per atom and volumes by 1.5% on average. Its competing phases and elements may have used any of our builds. Put on one zero, their energies agreed within 0.13 meV per atom in nine of ten, but about one magnetic run in fifty ended in another state."}, "notes": ["A learned potential took the relaxation's first steps, and DFT finished it. No distortion of lower symmetry was looked for, except any that an order of spins or orbitals brings, so the crystal may be unstable against one.", "The hull is built from a list of measured and predicted phases of these elements, in the same method. Most of those were relaxed by a learned potential and then loosely by DFT, which in a few left the potential's cell as it was.", "In our tests the cohesive energies of 22 transition metals missed by 0.4 eV per atom on average, and a compound carries its elements' errors in proportion.", "The states at the Fermi level are averaged over about 0.1 eV.", "A label such as Sr1 counts that element's sites, in the structure's order.", "The formation energy is relative to fcc Sr (ferromagnetic in r²SCAN, unlike the real metal; the moments lower that metal by about 8 meV per Sr atom), fcc Rh and hcp Zn.", "Our list of phases has no other structure of this formula, so none was compared."], "structure": {"cell": {"a": 12.685, "b": 4.385, "c": 13.005}, "sites": [["Sr", "4c", 0.0605, 0.25, 0.1269], ["Sr", "4c", 0.2161, 0.25, 0.7945], ["Sr", "4c", 0.3879, 0.25, 0.0504], ["Rh", "4c", 0.126, 0.25, 0.3673], ["Zn", "4c", 0.29, 0.25, 0.4799], ["Zn", "4c", 0.4631, 0.25, 0.817]], "relaxed_in": "r²SCAN", "before_relaxation": {"source": "a calculated one from the Alexandria database", "space_group": "Pnma", "cell": {"a": 12.73, "b": 4.416, "c": 13.029}, "sites": [["Sr", "4c", 0.0599, 0.25, 0.1268], ["Sr", "4c", 0.2167, 0.25, 0.7943], ["Sr", "4c", 0.3874, 0.25, 0.0507], ["Rh", "4c", 0.1266, 0.25, 0.368], ["Zn", "4c", 0.2932, 0.25, 0.4817], ["Zn", "4c", 0.4655, 0.25, 0.8162]]}}, "values": {"formation_energy_eV_per_atom": -0.313, "energy_above_hull_meV_per_atom": 3, "cohesive_energy_eV_per_atom": 2.61, "band_gap_eV": 0.0, "states_at_fermi_level_per_eV_per_atom": 0.57, "unenhanced_sommerfeld_coefficient_mJ_per_K2_per_mol_of_atoms": 1.35, "density_g_per_cm3": 4.56, "volume_Å3_per_atom": 30.14, "magnetic_order": "none", "dimensions_of_bonding": 3, "is_polar": false, "nearest_neighbours_Å": {"Rh–Zn": 2.54, "Sr–Rh": 3.12, "Sr–Zn": 3.15}, "neighbours": {"Sr1": "1 Rh at 3.24 Å and 5 Zn (2 at 3.32, 2 at 3.47 and 1 at 3.70 Å)", "Sr2": "2 Rh at 3.12 Å, 4 Zn (1 at 3.15, 2 at 3.26 and 1 at 3.52 Å) and 7 Sr at 3.98 to 4.26 Å [1 more Zn at 4.20 Å]", "Sr3": "5 Zn (1 at 3.18, 2 at 3.28 and 2 at 3.37 Å), 3 Rh (1 at 3.21 and 2 at 3.24 Å) and 5 Sr (2 at 3.82, 1 at 3.98 and 2 at 4.08 Å)", "Rh": "3 Zn (1 at 2.54 and 2 at 2.55 Å) and 6 Sr (2 at 3.12, 1 at 3.21 and 3 at 3.24 Å)", "Zn1": "1 Rh at 2.54 Å and 7 Sr at 3.26 to 3.70 Å", "Zn2": "2 Rh at 2.55 Å (118° apart) and 7 Sr at 3.15 to 3.52 Å"}, "lowest_mixture_of_other_formulas": [{"formula": "Sr2RhZn", "space_group": "R3m", "share_of_atoms": 0.667, "formation_energy_eV_per_atom": -0.373, "structure_is_from": "Alexandria"}, {"formula": "SrZn", "space_group": "Pnma", "share_of_atoms": 0.333, "formation_energy_eV_per_atom": -0.201, "structure_is_from": "the Materials Project"}], "energy_above_that_mixture_meV_per_atom": 3}, "notes_on_the_results": {"notes": ["The relaxed crystal is itself among the listed phases, one from Alexandria.", "No lower state came from starting with parallel spins."]}, "run_times": {"relaxation_and_ground_state": ["The learned potential PET-MAD, first guess at the structure, which DFT may not use (24 atoms): 23 s on 4 vCPUs (Intel Xeon).", "r²SCAN single point (24 atoms, 12 k-points, spin-polarised): 4.7 min on 4 vCPUs (Intel Xeon Platinum 8375C).", "r²SCAN single point, 4 runs (24 atoms): from 11 s (126 k-points) to 30 s (60 k-points, spin-polarised, light settings) on 16 vCPUs, summing to 79 s.", "r²SCAN relaxation (24 atoms, 81 k-points, 5 steps): 18 s on 16 vCPUs (AMD EPYC).", "r²SCAN single point with band energies (24 atoms, 81 k-points, bands at 81 k-points): 25 s on 16 vCPUs (AMD EPYC 9R45).", "Together these used 53 vCPU-minutes."]}}